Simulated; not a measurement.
{"formula": "Sc2PtGa", "space_group": "P2_1/m", "property": "optical response and colour of a metal", "method": {"name": "r²SCAN", "program": "dft", "known_error": "In our tests on 21 metals, its reflectance near 633 nm missed the measured one by 4 percentage points in the median, but by 19 to 28 in copper, TiN and AuAl₂, and in an earlier test by 38 in VN."}, "notes": ["The spectrum is that of independent particles, without local fields or spin–orbit coupling. The free electrons' damping isn't calculated, but taken as 0.1 eV. The transitions between bands are smeared by 0.1 eV, and their lifetimes, which would smooth peaks and dips, are left out.", "A reflectance is a flat surface's at normal incidence, and the colour is that of its mirror reflection in daylight. They and ε are means over polarisations. The film is free-standing and has that mean ε, and the sunlight is AM1.5G. The sphere is far smaller than the wavelength, and a value for a range is a mean over photon energy.", "The lowest plasmon is taken as the first energy at which ε₁ rises through zero with an ε₂ under 2, or under 5 if that zero is sharp. The strongest peak of energy loss can lie far higher. Over 8 eV ε₁ often grazes zero, so the plasmon can be many eV wide, and another zero could have counted. Its energy hasn't been tested against measurement."], "caution": "The crystal's structure or ground state is in some doubt; see the notes after the results.", "values": {"unscreened_plasma_energy_of_free_electrons_eV": 3.19, "least_unscreened_plasma_energy_over_polarisations_eV": 2.18, "polarisation_of_plasmon_and_onset": "in the direction in which the crystal conducts best", "lowest_plasmon_eV": 13.19, "interband_onset_eV": null, "reflectance_percent": {"450 nm": 42, "550 nm": 49, "633 nm": 57, "650 nm": 58}, "permittivity_at_633_nm": {"ε1": -4.4, "ε2": 18}, "interband_ε2": {"0.5 eV": 33, "0.75 eV": 32, "1 eV": 34, "1.25 eV": 31, "1.5 eV": 28, "2 eV": 17, "3 eV": 10, "5 eV": 10}, "plasmonic_quality_−ε1/ε2_at_633_nm": 0.25, "colour_CIELAB": {"L*": 76, "a*": 3, "b*": 8, "C*": 9}, "sunlight_absorbed_by_an_opaque_piece_percent": 45, "daylight_through_a_10_nm_film_percent": 32, "width_of_hyperbolic_range_eV": 0.0, "absorption_of_a_small_sphere_in_water_um2_per_um3": {"400 to 700 nm": 19, "700 to 1350 nm": 4.5}, "mean_interband_ε2_from_800_to_2500_nm": 31}, "structure": {"cell": {"a": 5.622, "b": 4.43, "c": 6.662, "beta": 115.18}, "sites": [["Sc", "2e", 0.1774, 0.25, 0.4098], ["Sc", "2e", 0.2417, 0.25, 0.9066], ["Pt", "2e", 0.6426, 0.25, 0.3099], ["Ga", "2e", 0.6829, 0.25, 0.7875]], "relaxed_in": "r²SCAN", "starting_structure": "a guess, made by putting other elements into another crystal's structure, and relaxing or resizing it with learned potentials"}, "ground_state": {"method": "r²SCAN", "program": "dft", "energy_above_hull_meV_per_atom": 0, "magnetic_order": "none"}, "notes_on_the_results": {"notes": ["The free electrons' plasma energy is 3.19 eV (4.3 along c, 2.7 along b and 2.2 perpendicular to the bc plane). The plasmon is given for light polarised in the direction in which the crystal conducts best. That polarisation's ε₁ first rises through zero at 2.83 eV, but with an ε₂ of 8.9 that is too damped to count as a plasmon. The lowest zero that is sharp, or has little loss, is the plasmon at 13.19 eV.", "For light polarised in the direction in which the crystal conducts best, the ε₂ of the transitions between bands is already over 1 at 0.3 eV, the lowest energy that is looked at, so no onset is given. A clear window, in which it stays under 1 just above the plasmon, is looked for only where the plasmon lies under 5 eV.", "At 633 nm, by axis, ε is −10 + 17i perpendicular to the ab plane, −3.3 + 21i along b and 0.64 + 15i along a. Depending on the polarisation, the reflectance runs from 49 to 65%, a contrast of 16 points.", "The absorption of a small sphere of it in water has no strong, clear peak between 0.5 and 5 eV, but rises to 46 μm² per μm³ by 5 eV. The sphere's plasmon needs ε₁ near −3.5 and a small ε₂.", "From 0.36 eV to 3.29 eV, ε₁ is negative for one polarisation and positive for another, and that is the widest of several such stretches. But to count as hyperbolic it has to be larger in size than ε₂ in both, and no such range is 0.05 eV wide. Within that stretch it comes nearest at 0.50 eV, where ε is −35 + 60i at 15° from c and 17 + 28i at 40° from a.", "The remaining notes are on the crystal's structure and ground state.", "Learned potentials relaxed some other structures of this formula and put them higher, and DFT didn't calculate them, so one may still be lower."]}, "run_times": {"this_property": ["r²SCAN single point with independent-particle optics (8 atoms, 420 k-points, 75 empty bands): 35 min on 4 vCPUs (AMD EPYC)."]}}